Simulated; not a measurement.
{"formula": "Sc2CuZn5", "space_group": "Cmcm", "property": "relaxed structure and formation energy", "method": {"name": "r²SCAN", "program": "dft", "known_error": "On alloys and other crystals with few anions or none in our tests, it missed measured formation enthalpies by 0.05 eV per atom and volumes by 1.5% on average. Its competing phases and elements may have used any of our builds. Put on one zero, their energies agreed within 0.13 meV per atom in nine of ten, but about one magnetic run in fifty ended in another state."}, "notes": ["A learned potential took the relaxation's first steps, and DFT finished it. No distortion of lower symmetry was looked for, except any that an order of spins or orbitals brings, so the crystal may be unstable against one.", "The hull is built from a list of measured and predicted phases of these elements, in the same method. Most of those were relaxed by a learned potential and then loosely by DFT, which in a few left the potential's cell as it was.", "In our tests the cohesive energies of 22 transition metals missed by 0.4 eV per atom on average, and a compound carries its elements' errors in proportion.", "The states at the Fermi level are averaged over about 0.1 eV.", "A label such as Sc1 counts that element's sites, in the structure's order.", "The formation energy is relative to hcp Sc (ferromagnetic in r²SCAN, unlike the real metal; the moments lower that metal by about 40 meV per Sc atom), fcc Cu and hcp Zn.", "Our list of phases has no other structure of this formula, so none was compared."], "values": {"formation_energy_eV_per_atom": -0.256, "energy_above_hull_meV_per_atom": 94, "cohesive_energy_eV_per_atom": 2.67, "band_gap_eV": 0.0, "states_at_fermi_level_per_eV_per_atom": 0.55, "unenhanced_sommerfeld_coefficient_mJ_per_K2_per_mol_of_atoms": 1.29, "density_g_per_cm3": 6.06, "volume_Å3_per_atom": 16.46, "magnetic_order": "none", "dimensions_of_bonding": 3, "is_polar": false, "nearest_neighbours_Å": {"Cu–Zn": 2.36, "Zn–Zn": 2.45, "Sc–Zn": 2.86}, "neighbours": {"Sc1": "10 Zn (4 at 2.91, 2 at 3.14 and 4 at 3.39 Å), 4 Cu at 3.03 Å and 2 Sc at 3.54 Å", "Sc2": "11 Zn at 2.86 to 3.13 Å, 2 Cu at 2.91 Å and 2 Sc at 3.54 Å", "Cu": "3 Zn (1 at 2.36 and 2 at 2.39 Å) and 6 Sc (2 at 2.91 and 4 at 3.03 Å)", "Zn1": "1 Cu at 2.36 Å, 6 Zn (2 at 2.45 and 4 at 2.72 Å) and 5 Sc (1 at 3.13 and 4 at 3.39 Å) [distorted cuboctahedron]", "Zn2": "6 Zn at 2.47 to 2.72 Å and 4 Sc (2 at 2.98, 1 at 3.07 and 1 at 3.14 Å) [2 more Zn at 3.11 Å]", "Zn3": "1 Cu at 2.39 Å, 4 Zn (1 at 2.45, 2 at 2.47 and 1 at 2.58 Å) and 4 Sc (2 at 2.86 and 2 at 2.91 Å)"}, "shortest_distances_of_other_pairs_Å": {"Cu–Cu": 3.99}, "lowest_mixture_of_other_formulas": [{"formula": "Sc6Cu7Zn16", "space_group": "Fm-3m", "share_of_atoms": 0.518, "formation_energy_eV_per_atom": -0.318, "structure_is_by_analogy": true}, {"formula": "ScZn2", "space_group": "P6/mmm", "share_of_atoms": 0.268, "formation_energy_eV_per_atom": -0.407, "structure_is_by_analogy": true}, {"formula": "ScZn3", "space_group": "Pnma", "share_of_atoms": 0.214, "formation_energy_eV_per_atom": -0.359, "structure_is_by_analogy": true}], "energy_above_that_mixture_meV_per_atom": 94}, "structure": {"cell": {"a": 3.988, "b": 15.218, "c": 8.679}, "sites": [["Sc", "4a", 0, 0, 0], ["Sc", "4c", 0, 0.1842, 0.25], ["Cu", "4c", 0, 0.545, 0.25], ["Zn", "4c", 0, 0.3897, 0.25], ["Zn", "8f", 0, 0.1975, 0.6026], ["Zn", "8f", 0, 0.3618, 0.5281]], "relaxed_in": "r²SCAN", "before_relaxation": {"source": "a calculated one from the Alexandria database", "space_group": "Cmcm", "cell": {"a": 3.778, "b": 16.054, "c": 8.96}, "sites": [["Sc", "4a", 0, 0, 0], ["Sc", "4c", 0, 0.1778, 0.25], ["Cu", "4c", 0, 0.5415, 0.25], ["Zn", "4c", 0, 0.3901, 0.25], ["Zn", "8f", 0, 0.207, 0.6018], ["Zn", "8f", 0, 0.3675, 0.5278]]}}, "notes_on_the_results": {"notes": ["No lower state came from starting with parallel or opposed spins."]}, "run_times": {"relaxation_and_ground_state": ["The learned potential PET-MAD, first guess at the structure, which DFT may not use (16 atoms): 11 s on 4 vCPUs (AMD EPYC).", "r²SCAN single point, 2 runs (16 atoms): 17 s (144 k-points, light settings) and 27 s (40 k-points, spin-polarised) on 4 vCPUs (Intel Xeon).", "r²SCAN single point, 9 runs: from 8 s (16 atoms, 144 k-points, spin-polarised, light settings) to 44 s (32 atoms, 72 k-points, spin-polarised, light settings) on 16 vCPUs (Intel Xeon), summing to 3.0 min.", "r²SCAN relaxation, 2 runs (16 atoms): 16 s (160 k-points, 5 steps) and 47 s (400 k-points, 9 steps) on 16 vCPUs (Intel Xeon).", "r²SCAN single point with band energies (16 atoms, 192 k-points, bands at 168 k-points): 16 s on 16 vCPUs (Intel Xeon).", "Together these used 74 vCPU-minutes."]}}